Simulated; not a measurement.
{"formula": "SrCu2Sn2", "space_group": "C2/m", "property": "surface energy and work function", "of": {"face": "(0 0 1)", "termination": "Sn, with Cu at 1.33 Å beneath it as cut"}, "method": {"name": "r²SCAN on a slab", "program": "dft", "known_error": "In our r²SCAN tests, work functions were 0.2 eV too low on average and up to 0.7 (37 faces of 16 crystals), and five elements' mean surface energies within 21% of measurement; compounds' are untested."}, "notes": ["The surface stress is rough: in our test on one face of a metal, it went from 0.8 to 1.9 N/m with the mesh and the thickness.", "The cut breaks 16.5 Sr–Sn (3.50 Å), 8.3 Cu–Sn (2.64 Å) and 4.1 Sn–Sn (3.16 Å) bonds per nm², for the two new faces together.", "The slab is bare and stoichiometric. A learned potential (PET-OMat) chose its cut and starting positions, from which r²SCAN relaxed it. A reconstruction may have been missed, and no other thickness was tried.", "The values leave out spin–orbit coupling."], "caution": "The crystal's structure or ground state is in some doubt; see the notes after the results.", "structure": {"cell": {"a": 11.261, "b": 4.305, "c": 4.846, "beta": 107.93}, "sites": [["Sr", "2a", 0, 0, 0], ["Cu", "4i", 0.2592, 0, 0.862], ["Sn", "4i", 0.3533, 0, 0.4262]], "relaxed_in": "r²SCAN", "starting_structure": "a calculated one from the Materials Project", "slab": {"atoms": 15, "thickness_A": 13.8, "surface_cell": {"a": 4.3, "b": 6.03, "gamma": 69.1}}}, "values": {"surface_energy_J_per_m2": 1.13, "work_function_eV": 4.51, "tensile_surface_stress_averaged_over_directions_N_per_m": -0.5, "outer_atoms_move_out_from_slab_middle_A": {"Sn": -0.21}}, "ground_state": {"method": "r²SCAN", "program": "dft", "energy_above_hull_meV_per_atom": 0, "magnetic_order": "none"}, "notes_on_the_results": {"notes": ["The remaining notes are on the crystal's structure and ground state.", "Learned potentials relaxed some other structures of this formula and put them higher, and DFT didn't calculate them, so one may still be lower."]}, "run_times": {"this_property": ["The learned potential PET-OMat, first guess at the structure, which DFT may not use (5 atoms): 8 s on 4 vCPUs (Intel Xeon).", "The learned potential PET-OMat, screening and relaxations of candidate slabs, 3 runs (at most 112 atoms): from 32 s (1 face) to 1.9 min (12 faces) on 16 vCPUs, summing to 3.0 min.", "r²SCAN relaxation in a fixed cell, 4 runs (cell with vacuum): from 25 s (15 atoms, 81 k-points, 5 steps) to 67 s (30 atoms, 36 k-points, 4 steps) on 16 vCPUs (AMD EPYC), summing to 2.8 min.", "r²SCAN single point, 2 runs (30 atoms, cell with vacuum): 5 s (81 k-points) and 5 s (78 k-points) on one H100 GPU.", "r²SCAN single point, 2 runs: 87 s (10 atoms, 1,053 k-points) and 2.5 min (5 atoms, 1,872 k-points) on 4 vCPUs (Intel Xeon).", "r²SCAN single point, 4 runs: from 18 s (5 atoms, 2,028 k-points) to 48 s (15 atoms, 156 k-points, cell with vacuum) on 16 vCPUs (AMD EPYC), summing to 1.8 min.", "Together these used 2.3 vCPU-hours and 9 s of an H100.", "These runs were for 4 cuts of its faces together."]}}